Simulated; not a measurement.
{"formula": "Sr2PbMnBr8", "space_group": "P2/m", "property": "effective masses", "method": {"name": "r²SCAN+U+rVV10 without spin–orbit coupling or phonons, as the bare bands' conductivity masses, averaged over each edge's carriers at 300 K", "program": "The DFT code and BoltzTraP2 26.3.1", "known_error": "We have no test on magnets, whose masses depend strongly on the functional and the U."}, "notes": ["A carrier's mass is the harmonic mean over directions.", "The distance to the next band is the least at one k-point, among the states within 0.1 eV of the edge.", "Spin–orbit coupling on its heavy atoms can change the masses markedly.", "The moments are held in their order, which a real crystal may have lost at 300 K. Another order, even of nearly the same energy, can halve or double a heavy mass.", "These masses can depend strongly on the U, and with the same U two codes differed by a quarter in one of our tests. Real carriers in such a crystal may hop as small polarons, which are left out.", "The remaining notes are on the crystal's structure and ground state.", "In our tests on five chlorides and bromides, the gap in r²SCAN with a U was up to 1.5 eV too narrow.", "With spin–orbit coupling a gap in r²SCAN+U+rVV10 is usually too narrow, so it needn't be nearer the real one than the gap without.", "r²SCAN+U+rVV10 can choose the wrong magnetic order, or give one to a crystal that really has none."], "values": {"electron_mass_mₑ": 1.2, "electron_masses_by_direction_mₑ": {"along b": 0.53, "at 2° from c": 1.7, "at 2° from the normal to the bc plane": 17}, "electron_density_of_states_mass_mₑ": 2.5, "effective_density_of_conduction_states_at_300_K_per_cm3": 1e+20, "distance_to_the_next_conduction_band_of_its_spin_eV": 0.27, "hole_mass_mₑ": 1.2, "hole_masses_by_direction_mₑ": {"along b": 0.85, "at 11° from [10−1]": 0.95, "at 14° from [101]": 3.5}, "hole_density_of_states_mass_mₑ": 1.3, "effective_density_of_valence_states_at_300_K_per_cm3": 3.5e+19, "distance_to_the_next_valence_band_of_its_spin_eV": 0.15}, "structure": {"cell": {"a": 6.623, "b": 8.839, "c": 6.945, "beta": 89.85}, "sites": [["Sr", "2i", 0, 0.26, 0], ["Pb", "1g", 0.5, 0, 0.5], ["Mn", "1h", 0.5, 0.5, 0.5], ["Br", "2m", 0.252, 0, 0.8587], ["Br", "2n", 0.2692, 0.5, 0.8264], ["Br", "4o", 0.2654, 0.2749, 0.358]], "relaxed_in": "r²SCAN+U+rVV10 (U = 1.7 eV on Mn)", "starting_structure": "a calculated one from the Alexandria database"}, "ground_state": {"method": "r²SCAN+U+rVV10", "program": "dft", "energy_above_hull_meV_per_atom": 64, "magnetic_order": "antiferromagnetic"}, "notes_on_the_results": {"notes": ["The magnetic cell is twice as large as the crystal's primitive cell. That folds the bands, so the next band can be the same one, brought from another wavevector."]}, "run_times": {"this_property": ["r²SCAN+U+rVV10 single point with band energies, 6 runs (24 atoms, 54 k-points, spin-polarised): from 35 s (bands at 1 k-point) to 3.7 min (bands at 320 k-points) on 16 vCPUs (Intel Xeon), summing to 13 min.", "BoltzTraP2, band interpolation and Boltzmann transport (24 atoms, 18 bands, 421 irreducible k-points): 4 s on 4 vCPUs (AMD EPYC).", "Together these used 3.4 vCPU-hours."]}}